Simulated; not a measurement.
{"formula": "BeS", "space_group": "F-43m", "property": "relaxed structure and ground state", "method": {"name": "AM05", "program": "VASP 6.6.1", "in_general": "The crystal is relaxed with density functional theory in VASP, a plane-wave PAW code, using AM05, a GGA functional, with spin. DFT starts from a learned potential's guess (PET-MAD or PET-OMat) where that lies near the starting structure, and from the starting structure too where the guess goes far. A few collinear magnetic orders are tried wherever a moment survives, and the relaxation keeps the starting symmetry unless such an order lowers it. All this is at 0 K, for perfectly ordered crystals, without zero-point energy, spin–orbit coupling, a Hubbard U or long-range dispersion forces. VASP gives the energies, forces and stresses, and our own optimiser moves the atoms and the cell, with the stress corrected for the finite cutoff."}, "structure": {"cell": {"a": 4.849}, "sites": [["Be", "4a", 0, 0, 0], ["S", "4c", 0.25, 0.25, 0.25]], "relaxed_in": "AM05", "starting_structure": "a measured one from the Crystallography Open Database", "before_relaxation": {"space_group": "F-43m", "cell": {"a": 4.85}, "sites": [["Be", "4a", 0, 0, 0], ["S", "4c", 0.25, 0.25, 0.25]]}}, "values": {"volume_Å3_per_atom": 14.25, "density_g_per_cm3": 2.39, "band_gap_eV": 3.0, "least_direct_gap_eV": 5.55, "magnetic_order": "none"}, "measured": ["Measured at an unlisted temperature: a = 4.850 Å (Wyckoff, Crystal Structures, volume 1, 1963; COD 9008836). That cell is probably in the old kX units, and so may be 0.2% too short. The relaxed volume is 0.1% smaller."], "notes_on_the_results": {"notes": ["Relaxed BeS: space group F-43m, 2 atoms in the primitive cell, 14.25 Å³ per atom, 2.39 g/cm³", "Neighbours: Be has 4 S at 2.10 Å [BeS₄ tetrahedron]. S has 4 Be at 2.10 Å. The shortest Be–Be distance is 3.43 Å.", "Elemental S couldn't be calculated in AM05, so there is no formation energy.", "Magnetism: no moments survive from a start with parallel spins.", "Band gap (AM05): 3.00 eV, indirect, from Γ to X. The least direct gap is 5.55 eV, at a point near k = (0.09, 0.03, 0). Here k is in the reciprocal axes of the conventional cell."]}, "run_times": {"this_calculation": ["VASP, AM05 single point, 2 runs (2 atoms): 4 s (9×9×9 k-mesh) and 6 s (6×6×6 k-mesh, spin-polarised, light settings) on 16 vCPUs.", "The learned potential PET-OMat, finite-difference Hessian to precondition DFT's relaxation (2 atoms): 7 s on 4 vCPUs (Intel Xeon).", "VASP, AM05 relaxation (2 atoms, 6×6×6 k-mesh, 3 steps): 9 s on 16 vCPUs (AMD EPYC).", "VASP, AM05 single point with band energies, 4 runs (2 atoms, 7×7×7 k-mesh): from 5 s (bands at 26 k-points) to 11 s (bands at 138 k-points) on 16 vCPUs, summing to 32 s.", "Together these used 14 vCPU-minutes."]}}